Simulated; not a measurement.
{"formula": "Cu2BeSiSe4", "space_group": "I-42m", "property": "point defect", "of": {"defect": "interstitial H"}, "method": {"name": "HSE06 supercell at one k-point, with the atoms held where r²SCAN left them after a search in PBEsol, and corrected for its size", "program": "VASP 6.6.1, with our DFT code for the band gap and the permittivities, and pydefect 0.10.1 for the correction", "known_error": "Hydrogen's levels were 0.09 eV from measured ones on average in eight semiconductors."}, "notes": ["Charges from +1 to −1 were calculated, in a supercell of 48 atoms whose images lie 10.1 Å apart. There, at one mean-value k-point, away from Γ, VASP relaxed eleven defect structures with PBEsol, and then, with r²SCAN, the best at each charge that the defect held. A relaxation stops, often at its first step in the second functional, once it is predicted to gain under 4 meV more in the first or 8 meV in the second, and that gain is counted. One that runs out of steps may have up to 50 meV left. The size correction (after Kumagai and Oba) uses a static permittivity of 9.5 to 10.0 by axis.", "Only its likeliest places were calculated, so a lower one may have been missed. Only the nearest neighbours are listed, so longer bonds may be left out.", "The remaining notes are on the crystal's structure and ground state.", "Another structure of this formula, one from our own calculations in space group I-4, lies 34 meV per atom below the crystal.", "r²SCAN puts Cu's and Ag's filled d levels too high, so such a compound's gap is typically 0.6 to 1.1 eV too narrow, and can close."], "values": {"host_band_gap_eV": 1.7, "stable_charges": [1, -1], "transition_levels": [{"charges": "+1/-1", "above_valence_band_eV": 0.54, "below_conduction_band_eV": 1.16}]}, "structure": {"cell": {"a": 5.312, "c": 11.176}, "sites": [["Cu", "4d", 0, 0.5, 0.25], ["Be", "2a", 0, 0, 0], ["Si", "2b", 0, 0, 0.5], ["Se", "8i", 0.247, 0.247, 0.1187]], "relaxed_in": "r²SCAN", "starting_structure": "a calculated one, made by putting other elements into a structure from the Materials Project or the Crystallography Open Database and relaxing it with the learned potential PET-OMat"}, "ground_state": {"method": "r²SCAN", "program": "our DFT code", "energy_above_hull_meV_per_atom": 37, "magnetic_order": "none"}, "notes_on_the_results": {"notes": ["VASP then ran HSE06 on three of the defect's structures and on the perfect cell, with the atoms held. Those are the states that were stable in r²SCAN or might become so, and the hybrid hasn't tested any other charge. The valence-band top is the perfect cell's highest level, moved by r²SCAN's step from its k-point to the true top, and the gap of 1.7 eV is HSE06's by our DFT code.", "As the Fermi level rises through the gap, the defect's charge goes from +1 to −1. (+1/−1) lies 0.54 eV above the valence-band top and 1.16 eV below the conduction-band bottom. It takes more than one electron at once (negative U), and there the charge 0 lies 0.46 eV higher by a hydrogen-like estimate.", "Counting from the valence-band top, the study from r²SCAN's energies, in the same gap, has (+1/−1) at 0.54 eV.", "At a charge of +1, it has 1 Se at 1.55 Å and 1 Cu at 1.82 Å, and one Cu atom has moved 0.7 Å away from it. At a charge of −1, it has 1 Si at 1.51 Å."]}, "run_times": {"this_property": ["Our DFT code, r²SCAN single point (8 atoms, 75 k-points): 9 s on 4 vCPUs (AMD EPYC).", "Our DFT code, HSE06 single point with band energies (8 atoms, 5×5×5 k-mesh, bands at 5 k-points): 1.8 min on 16 vCPUs (AMD EPYC).", "Our DFT code, r²SCAN single point with band energies (8 atoms, 147 k-points, bands at 4 k-points): 9 s on 4 vCPUs (AMD EPYC).", "Our DFT code, r²SCAN DFPT Γ-point phonons, permittivity and Born charges with their ground state (8 atoms, 147 k-points, 9×9×9 k-mesh for the density and further k-points of its own for the field's response): 55 s on 16 vCPUs (AMD EPYC).", "pydefect, finite-size charge corrections, 13 runs: 2 s each on 4 vCPUs, summing to 26 s.", "Its runs, timed or not, include those on the perfect crystal, and the semilocal search for the defect's structures."]}}